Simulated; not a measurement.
{"formula": "ZnInGaO4", "space_group": "R3m", "property": "a dopant's or impurity's charge states, levels and formation energy", "of": {"defect": "P on O's site", "site": ["O", "3a", 0, 0, 0.0977]}, "series": ["Guests on O's site in ZnInGaO4 (R3m)", "P on O's site in different crystals"], "results": {"r²SCAN": {"method": {"name": "r²SCAN supercell at one k-point, searched from several starting structures in PBEsol, with more supplied afterwards, corrected for its size, and set against HSE06's band edges, with the energies of the states that are stable or nearly so from a larger supercell of 175 atoms", "program": "VASP 6.6.1 for the supercells and the alignment of the band edges, and our DFT code for the host's permittivities, gap in HSE06 and competing phases, with our own scripts for the search, the relaxations and the size correction", "known_error": "As it's run here, 23 levels of single acceptors were 0.20 eV from measured ones on average, or 48% of their mean depth, and mostly too deep. It gave no value for 1 more, which may be the harder ones. The tests of the method as it's run here weren't blind: the calculation, and our rules for which values count, were refined after results on those cases had been seen, though nothing was fitted to them. With earlier builds and no larger supercell, a blind test missed our pass mark on 15 acceptors, whose depths were 0.20 eV from measured ones on average (75% of the mean depth), and mostly too large. Formation energies were checked only for 8 interstitial 3d metals in Si, and were 0.43 eV (16%) from measured ones on average, and mostly too low.", "formation_energies": "They are VASP's, all lowered by 0.33 eV, which is our DFT code's difference from it on single points at a charge of +5, each with its own elements. That is because VASP's PAW files here are lighter. At a charge of +7 the shifted energy still lies about 0.22 eV above our DFT code's. The codes' difference can change with the guest's valence and bonds, so at another charge most of that shift may not apply."}, "values": {"host_band_gap_in_HSE06_eV": 3.03, "stable_charges": [7, 5, 1, -1], "further_charges_may_be_stable": true, "transition_levels": [{"charges": "+7/+5", "above_valence_band_eV": 1.22, "below_conduction_band_eV": 1.81}, {"charges": "+5/+1", "above_valence_band_eV": 2.14, "below_conduction_band_eV": 0.89}, {"charges": "+1/-1", "above_valence_band_eV": 2.96, "below_conduction_band_eV": 0.06}], "formation_energy_with_fermi_level_at_valence_band_top_eV": {"+7": -9.53, "+6": -7.58, "+5": -7.1, "+3": -2.36, "+1": 1.45, "-1": 7.37}, "formation_energy_with_fermi_level_in_mid_gap_eV": 0.47, "growth_for_these_energies": {"favours_the_defect": "most", "chemical_potentials_from_elements_at_0_K_eV": {"P": -1.35, "O": -3.07}, "in_equilibrium_with": ["the phases into which the crystal would decompose, in its place", "solid InO from Alexandria", "solid In₂O₃ from the Materials Project", "solid In₂O(PO₄) from the Materials Project"]}}, "bader_charges": {"method": "Bader's partition of r²SCAN's density in our DFT code, on VASP's structures and spins, in units of e. They are usually much smaller than formal charges.", "by_the_cell's_charge": {"+7": {"guest": 3.89, "atom_that_it_replaces": -1.35, "nearest_neighbours": [{"element": "O", "count": 4, "mean_charge": -1.49, "in_the_perfect_crystal": -1.31}]}, "+5": {"guest": 3.87, "atom_that_it_replaces": -1.35, "nearest_neighbours": [{"element": "O", "count": 4, "mean_charge": -1.5, "in_the_perfect_crystal": -1.31}]}, "+1": {"guest": 0.12, "atom_that_it_replaces": -1.35, "nearest_neighbours": [{"element": "O", "count": 1, "mean_charge": -1.44, "in_the_perfect_crystal": -1.31}]}, "−1": {"guest": -1.06, "atom_that_it_replaces": -1.35, "nearest_neighbours": [{"element": "In", "count": 1, "mean_charge": 1.78, "in_the_perfect_crystal": 1.96}, {"element": "Ga", "count": 3, "mean_charge": 1.75, "in_the_perfect_crystal": 1.99}]}}}, "second_code": {"method": "Our DFT code repeated the stable states in r²SCAN as single points on VASP's structures and spins, with its own PAW files and its own energies of the elements. It then searched each for a lower electronic state, with the spin free and the atoms held. The structures, the band edges, any change in a larger supercell and any hydrogen-like estimate are taken from the first calculation, so those aren't checked.", "levels_above_valence_band": {"(+7/+5)": {"VASP_eV": 1.22, "dft_eV": 1.32, "difference_as_percent_of_the_gap": 3.6}, "(+1/−1)": {"VASP_eV": 2.96, "dft_eV": 2.98, "difference_as_percent_of_the_gap": 0.6}}, "formation_energy_from_the_elements_in_mid_gap": {"dft_eV": 2.19, "difference_as_percent": -13.1}, "search_by_charge": {"+7": "It found no state more than 0.05 eV lower.", "+5": "It found no state more than 0.05 eV lower.", "+1": "It found no state more than 0.05 eV lower.", "−1": "It found no state more than 0.05 eV lower."}}}, "HSE06": {"method": {"name": "HSE06 supercell at one k-point, with the atoms relaxed from where r²SCAN left them after a search in PBEsol, and also from where the other hybrid did, and from the structures that were supplied afterwards, and corrected for its size, with r²SCAN's changes of energy in a larger supercell of 175 atoms", "program": "Our DFT code, after the semilocal runs in VASP 6.6.1, with our own scripts for the search, the relaxations and the size correction", "known_error": "As it's run here, 22 levels of single acceptors were 0.12 eV from measured ones on average, or 29% of their mean depth. It gave no value for 2 more, which may be the harder ones. The tests of the method as it's run here weren't blind: the calculation, and our rules for which values count, were refined after results on those cases had been seen, though nothing was fitted to them."}, "values": {"host_band_gap_eV": 3.06, "stable_charges": null, "transition_levels": [{"charges": "+7/+5", "above_valence_band_eV": 1.33, "below_conduction_band_eV": 1.73}, {"charges": "+5/+1", "above_valence_band_eV": null, "below_conduction_band_eV": null}, {"charges": "+1/-1", "above_valence_band_eV": 3.02, "below_conduction_band_eV": 0.04}]}}, "DD-RSH-CAM": {"method": {"name": "DD-RSH-CAM supercell at one k-point, with the atoms relaxed from where r²SCAN left them after a search in PBEsol, and also from where the other hybrid did, and from the structures that were supplied afterwards, and corrected for its size, with r²SCAN's changes of energy in a larger supercell of 175 atoms", "program": "Our DFT code, after the semilocal runs in VASP 6.6.1, with our own scripts for the search, the relaxations and the size correction", "known_error": "As it's run here, 20 levels of single acceptors were 0.53 eV from measured ones on average, or 122% of their mean depth, and mostly too deep. We count that as a miss. It gave no value for 4 more, which may be the harder ones. The tests of the method as it's run here weren't blind: the calculation, and our rules for which values count, were refined after results on those cases had been seen, though nothing was fitted to them."}, "values": {"host_band_gap_eV": 4.49, "stable_charges": null, "transition_levels": [{"charges": "+7/+5", "above_valence_band_eV": 2.46, "below_conduction_band_eV": 2.03}, {"charges": "+5/+1", "above_valence_band_eV": null, "below_conduction_band_eV": null}, {"charges": "+1/-1", "above_valence_band_eV": 4.09, "below_conduction_band_eV": 0.4}]}}}, "formation_energy_from_the_elements_in_mid_gap": {"about": "The guest comes from its element at 0 K, and any atom that it replaces returns to its own, so no compound limits their chemical potentials. The Fermi level is in the middle of HSE06's gap, and each method has its own lowest charge there. The elements have r²SCAN's structures and magnetic orders in each method, but for weak moments and moves worth under 0.05 eV, and any change that r²SCAN found in a larger supercell is added in each, unless the notes on HSE06 say otherwise. Unless it's noted otherwise, the r²SCAN and rev-vdW-DF2 values are VASP's, shifted by our DFT code's difference from it on single points in r²SCAN. The HSE06 value comes from the same code and supercells as its levels, with no dispersion forces. The rev-vdW-DF2 value comes from single points in VASP on r²SCAN's structures and spins, at each charge within 0.5 eV of the lowest in r²SCAN. HSE06's and rev-vdW-DF2's formation energies haven't been checked against measurements. The shift of VASP's values is 0.33 eV downwards.", "r²SCAN": {"program": "VASP, shifted towards our DFT code", "charge": 5, "energy_eV": 2.19}, "HSE06": {"no_value": "It isn't settled in this method."}, "rev-vdW-DF2": {"program": "VASP, shifted towards our DFT code", "charge": 5, "energy_eV": 2.14}, "agreement": {"on_the_sign": "they agree", "spread_eV": 0.05, "spread_as_percent_of_the_mean_size": 2}}, "explaining_quantities": {"about": "These are for the first supercell, and the charges that came out stable, except those whose energy is only an estimate. Each functional relaxes from the last one's structure, and stops once it's predicted to gain under 8 meV more (16 in r²SCAN, after its first step), so distances may be a few hundredths of an Å off its own minimum, or still the last one's. One k-point can split bonds that should be equal, by as much as 6% for a soft centre in a narrow gap, and so a splitting of that size doesn't show a real distortion. A guest's move off its site may be false too. Orbitals are Kohn–Sham ones at the supercell's one k-point, which misses the band edges, and count from that functional's own valence-band top with no correction for the cell's charge, so they aren't transition levels. The nearest atoms needn't all be bonded.", "host_band_edges_on_r²SCAN's_structure_with_the_mean_potentials_aligned": {"r²SCAN": {"valence_band_top_eV": 0.0, "conduction_band_bottom_eV": 1.76}, "HSE06": {"valence_band_top_eV": -0.96, "conduction_band_bottom_eV": 2.07}}, "host_static_permittivity_in_r²SCAN_principal_values": [9.4, 9.4, 13.0], "r²SCAN": {"moments_and_shares": "within VASP's atomic spheres", "nearest_atoms_of_the_replaced_atom_Å": {"Ga": [1.91, 1.91, 1.91]}, "by_charge": {"+7": {"nearest_atoms_Å": {"O": [1.56, 1.56, 1.57]}, "guest_off_its_site_Å": 2.69, "largest_move_of_a_host_atom_Å": 4.01, "the_cell's_moment_μB": 0, "highest_filled_orbital": {"eV": -0.23, "percent_on_the_guest": 0}, "lowest_empty_orbital": {"eV": 2.13, "percent_on_the_guest": 0}}, "+5": {"nearest_atoms_Å": {"O": [1.56, 1.57]}, "guest_off_its_site_Å": 2.48, "largest_move_of_a_host_atom_Å": 2.56, "the_cell's_moment_μB": 0, "highest_filled_orbital": {"eV": 0.71, "percent_on_the_guest": 0}, "lowest_empty_orbital": {"eV": 2.68, "percent_on_the_guest": 0}}, "+1": {"nearest_atoms_Å": {"O": [1.66], "Ga": [2.17, 2.26]}, "guest_off_its_site_Å": 0.7, "largest_move_of_a_host_atom_Å": 0.79, "the_cell's_moment_μB": 0, "highest_filled_orbital": {"eV": 0.31, "percent_on_the_guest": 20}, "lowest_empty_orbital": {"eV": 2.78, "percent_on_the_guest": 3}}, "-1": {"nearest_atoms_Å": {"Ga": [2.16, 2.16, 2.16], "In": [2.52]}, "guest_off_its_site_Å": 0.32, "largest_move_of_a_host_atom_Å": 0.34, "the_cell's_moment_μB": 0, "highest_filled_orbital": {"eV": 1.05, "percent_on_the_guest": 27}, "lowest_empty_orbital": {"eV": 2.87, "percent_on_the_guest": 2}}}}, "HSE06": {"moments_and_shares": "Hirshfeld's and Voronoi's, in our DFT code", "nearest_atoms_of_the_replaced_atom_Å": {"Ga": [1.91, 1.91, 1.91]}, "by_charge": {"+7": {"is_settled": false, "nearest_atoms_Å": {"O": [1.56, 1.57, 1.57]}, "guest_off_its_site_Å": 2.69, "largest_move_of_a_host_atom_Å": 4.0, "the_cell's_moment_μB": 0, "highest_filled_orbital": {"eV": -0.18, "percent_on_the_guest": 0}, "lowest_empty_orbital": {"eV": 3.5, "percent_on_the_guest": 0}}, "+5": {"is_settled": false, "nearest_atoms_Å": {"O": [1.55, 1.56, 1.57]}, "guest_off_its_site_Å": 2.49, "largest_move_of_a_host_atom_Å": 2.58, "the_cell's_moment_μB": 0, "highest_filled_orbital": {"eV": 1.35, "percent_on_the_guest": 0}, "lowest_empty_orbital": {"eV": 4.0, "percent_on_the_guest": 0}}, "+1": {"is_settled": false, "nearest_atoms_Å": {"O": [1.66], "Ga": [2.16, 2.28]}, "guest_off_its_site_Å": 0.71, "largest_move_of_a_host_atom_Å": 0.77, "the_cell's_moment_μB": 0, "highest_filled_orbital": {"eV": 0.81, "percent_on_the_guest": 32}, "lowest_empty_orbital": {"eV": 4.09, "percent_on_the_guest": 2}}, "-1": {"is_settled": false, "nearest_atoms_Å": {"Ga": [2.17, 2.17, 2.17], "In": [2.48]}, "guest_off_its_site_Å": 0.4, "largest_move_of_a_host_atom_Å": 0.35, "the_cell's_moment_μB": 0, "highest_filled_orbital": {"eV": 1.52, "percent_on_the_guest": 36}, "lowest_empty_orbital": {"eV": 4.17, "percent_on_the_guest": 2}}}}, "DD-RSH-CAM": {"moments_and_shares": "Hirshfeld's and Voronoi's, in our DFT code", "nearest_atoms_of_the_replaced_atom_Å": {"Ga": [1.91, 1.91, 1.91]}, "by_charge": {"+7": {"is_settled": false, "nearest_atoms_Å": {"O": [1.55, 1.55, 1.56]}, "guest_off_its_site_Å": 2.69, "largest_move_of_a_host_atom_Å": 3.99, "the_cell's_moment_μB": 0, "highest_filled_orbital": {"eV": -0.08, "percent_on_the_guest": 0}, "lowest_empty_orbital": {"eV": 4.96, "percent_on_the_guest": 0}}, "+5": {"is_settled": false, "nearest_atoms_Å": {"O": [1.55, 1.56]}, "guest_off_its_site_Å": 2.52, "largest_move_of_a_host_atom_Å": 2.59, "the_cell's_moment_μB": 0, "highest_filled_orbital": {"eV": 2.0, "percent_on_the_guest": 0}, "lowest_empty_orbital": {"eV": 5.49, "percent_on_the_guest": 0}}, "+1": {"is_settled": false, "nearest_atoms_Å": {"O": [1.64], "Ga": [2.16, 2.28]}, "guest_off_its_site_Å": 0.7, "largest_move_of_a_host_atom_Å": 0.75, "the_cell's_moment_μB": 0, "highest_filled_orbital": {"eV": 1.37, "percent_on_the_guest": 36}, "lowest_empty_orbital": {"eV": 5.57, "percent_on_the_guest": 2}}, "-1": {"is_settled": false, "nearest_atoms_Å": {"Ga": [2.18, 2.18, 2.18], "In": [2.5]}, "guest_off_its_site_Å": 0.43, "largest_move_of_a_host_atom_Å": 0.37, "the_cell's_moment_μB": 0, "highest_filled_orbital": {"eV": 2.0, "percent_on_the_guest": 39}, "lowest_empty_orbital": {"eV": 5.64, "percent_on_the_guest": 2}}}}}, "structure": {"host": {"relaxed_in": "r²SCAN", "relaxed_by": "our DFT code", "cell": {"a": 3.311, "c": 25.765}, "sites": [["Zn", "3a", 0, 0, 0], ["In", "3a", 0, 0, 0.2157], ["Ga", "3a", 0, 0, 0.4317], ["O", "3a", 0, 0, 0.0977], ["O", "3a", 0, 0, 0.3553], ["O", "3a", 0, 0, 0.5074], ["O", "3a", 0, 0, 0.9235]], "starting_structure": "a calculated one from the Materials Project"}, "defect_in_r²SCAN": {"supercell_vectors_Å": [[-4.966, -8.601, 0.0], [4.966, -8.601, 0.0], [-1.655, -4.779, 8.588]], "the_16_nearest_atoms_from_the_guest_by_charge_Å": {"+7": [["O", -1.3, -0.71, 0.42], ["O", 0.06, 0.01, -1.56], ["O", 1.27, -0.71, 0.57], ["O", -0.01, 1.5, 0.45], ["O", -0.07, 0.12, 2.85], ["Ga", -0.05, 1.89, 2.35], ["Zn", -1.78, -2.71, 0.44], ["Zn", 1.75, -2.77, 0.33], ["Ga", 1.51, -0.92, 2.79], ["In", -1.6, -0.91, -2.74], ["Zn", 3.31, 0.05, 0.13], ["Zn", -3.36, 0.07, 0.11], ["Zn", 1.77, 2.95, 0.17], ["In", -0.01, 1.96, -2.85], ["Zn", -1.87, 3.0, 0.04], ["Ga", -1.66, -0.88, 3.01]], "+5": [["O", -0.07, 1.47, 0.46], ["O", -1.25, -0.85, 0.34], ["O", 1.29, -0.72, 0.5], ["O", 0.08, -0.04, -1.56], ["Zn", -0.2, -2.02, -1.45], ["O", -0.12, -0.12, 2.66], ["Zn", 1.64, 2.68, 0.0], ["Ga", -0.1, 1.74, 2.7], ["Ga", 1.53, -1.08, 2.62], ["Zn", 3.24, -0.11, -0.12], ["Zn", -1.81, 2.7, -0.04], ["Ga", -1.73, -1.12, 2.69], ["In", -0.11, 1.73, -3.0], ["Zn", -3.46, -0.13, -0.06], ["O", 1.55, 2.64, -1.93], ["Zn", 1.65, -3.24, 0.05]], "+1": [["O", 0.74, -0.43, 1.43], ["Ga", 1.6, -0.92, -1.14], ["Ga", -0.37, 2.2, -0.38], ["Ga", -2.09, -0.78, -0.38], ["O", -0.48, 2.21, 1.62], ["O", -2.16, -0.69, 1.62], ["O", 1.33, -2.66, -0.47], ["O", 2.97, 0.18, -0.47], ["In", -0.57, 0.33, 2.98], ["Zn", -0.37, 0.21, -3.13], ["O", -0.41, 2.04, -2.4], ["O", -1.97, -0.67, -2.39], ["O", 1.4, -0.81, -2.93], ["O", -2.11, -2.66, -0.54], ["O", 1.25, 3.15, -0.54], ["Ga", 2.89, 2.13, -0.51]], "-1": [["Ga", 0.01, 2.13, -0.34], ["Ga", -1.84, -1.07, -0.34], ["Ga", 1.84, -1.06, -0.34], ["In", 0.0, 0.0, 2.52], ["Zn", 0.01, 0.0, -2.77], ["O", 1.95, -1.12, 1.65], ["O", 0.01, 2.24, 1.67], ["O", -1.93, -1.13, 1.67], ["O", 1.71, -0.99, -2.35], ["O", 0.01, 1.98, -2.36], ["O", -1.71, -1.0, -2.36], ["O", -1.69, 2.93, -0.39], ["O", -3.38, 0.0, -0.38], ["O", -1.68, -2.94, -0.38], ["O", 1.71, 2.93, -0.38], ["O", 1.68, -2.94, -0.39]]}}}, "notes": {"on all the methods": ["Charges from +7 to −1 were calculated, in a supercell of 63 atoms whose images lie 9.9 Å apart. There, at one mean-value k-point, away from Γ, VASP relaxed 252 defect structures with PBEsol, and then, with r²SCAN, the best at each charge that the defect held. A relaxation stops, often at its first step in the second functional, once it is predicted to gain under 4 meV more in the first or 8 meV in the second (16 after its first step), and that gain is counted. One that runs out of steps may have up to 50 meV left. The size correction (after Kumagai and Oba) uses a static permittivity of 9.4 to 13.0 by axis. Of the structures in PBEsol, 80 began from random distortions on the reported site, at charges of +7, +6, +5, +4, +3, +1, 0 and −1, and 26 of these came to no usable end. Where PBEsol left other forms near the best there, the lowest few were relaxed in r²SCAN too. Last, 18 in PBEsol began from the best structure of a nearby charge, which led to a lower state at a charge of +5. That stage, with its finds carried to nearby charges, lowered the first supercell's own state by 1.06 eV at +5 and 0.37 eV at +3. After all that, two more structures on the reported site were supplied, since other runs of ours suggested a lower state or a further stable charge. At +2 there was one from an earlier pass of this study, which the present one had replaced or dropped. At +7 there was one from an earlier pass of this study, which only a hybrid had reached. Each was relaxed in r²SCAN in the first supercell and, if it was sound there, in the larger one, which decides. That lowered r²SCAN's own state by 0.62 eV at +7 and 0.23 eV at +2. No such find was supplied at other charges, whose changes in the larger supercell stay as they were. Any other site is compared with this one as it was before those finds. Each of three sites of O had its own search through the charges. The numbers here are for the site O1, on which the defect costs least in r²SCAN, to within 0.05 eV, at a charge of +1. Of the four sites that O has, only three were calculated.", "The levels on the other sites are only for information, and are from r²SCAN's energies in the first supercell, counted from HSE06's valence-band top. On O2 it costs 0.58 eV less in mid-gap, and has (+7/+5) at 0.94 eV; (+5/0) unsettled at 2.24 eV; (0/−1) at 2.47 eV. On O4 it costs 0.24 eV more in mid-gap, and has (+6/+5) at 1.08 eV; (+5/+3) at 2.05 eV; (+3/+1) at 2.13 eV; (+1/−1) at 2.21 eV. So a lower state on another site may have been missed.", "At a charge of +5 and +7 it has moved so far that it is really an interstitial beside a vacancy.", "Only the nearest neighbours are listed, so longer bonds may be left out.", "An element's sites are numbered in the order in which the structure lists them.", "Every value leaves out spin–orbit coupling, which in r²SCAN narrows the host's gap by 0.02 eV (1%).", "The host was relaxed with its symmetry kept. On a coarser k-mesh that both codes took, VASP's gap with the supercell's PAW files differs from our DFT code's in HSE06 by −0.051 eV (−1.7%), and in DD-RSH-CAM by −0.065 eV (−1.5%). The conduction-band bottom is set by our DFT code's gap, so depths below it from VASP's cells would change by as much against VASP's own.", "DD-RSH-CAM's share of exact exchange comes from the electronic permittivity in r²SCAN, and wasn't made self-consistent. Fitted to the screening in the random-phase approximation on r²SCAN's bands, its inverse range is 1.45 Å⁻¹.", "The search can still miss a lower structure. In 91 settled defects of a random sample, twelve further random starting structures at each charge that they held lowered the least energy at some Fermi level by over 0.1 eV in 11, in r²SCAN's first supercell. The median of those falls was 0.4 eV (17% of the gap), and the largest 1.9 eV. Counting unstable charges too, 27 of 424 states fell by over 0.1 eV. This record's values include no such further random structures.", "At a charge of +3, the search's last stage replaced its earlier state, for a gain of under 0.5 eV. That earlier state could still be the lower in a larger supercell or a hybrid.", "To scale any error here, 0.1 eV is 3.3% of this crystal's gap in HSE06. The tests and other runs of ours that the methods' notes cite mostly used earlier builds of the programs."], "on r²SCAN": ["Aligned by the mean electrostatic potential, HSE06's valence-band top lies 0.96 eV below r²SCAN's, and its conduction-band bottom 0.32 eV above r²SCAN's, whose gap is 1.76 eV with the supercell's settings. Unless it is said below, a deep level stays put while those edges move, so its depth changes by that edge's shift.", "With r²SCAN, VASP also relaxed the states that are stable or nearly so in a larger supercell, of 175 atoms whose images lie 12.8 Å apart, and corrected them likewise. That changed their energies by +0.11 eV at +7, −0.23 eV at +6, −0.42 eV at +5, −0.16 eV at +4, +0.17 eV at +3, −0.14 eV at +2, −0.02 eV at +1, −0.19 eV at 0 and −0.15 eV at −1. The results include those changes, while the structures are the first cell's. Any other charge takes the change of the nearest one that was repeated. Counting from the valence-band top, the first cell alone gave (+7/+5) at 1.48 eV; (+5/+1) unsettled at 2.04 eV; (+1/0) shallow, about 0.029 eV from the conduction-band bottom by a hydrogen-like model. A still larger cell might move (+7/+5) and the formation energy by up to as much again, either way.", "The level (+7/+5) takes more than one electron at once (negative U), and there the charge +6 lies 0.74 eV higher. The level (+5/+1) is where those two charges cross, but the charge +4 may be stable between them, since no state was found that holds its electron, but with a calculated band mass of 0.23 free-electron masses that would be bound too tightly for a hydrogen-like model. Whatever that state's energy, the charges +5 and +3 cross 2.37 eV above the valence-band top and 0.66 eV below the conduction-band bottom. The charge of +1 may not be stable at all, since the state at a charge of +4 may lie lower. The level (+1/−1) takes more than one electron at once, but there the charge 0 lies 0.04 eV higher by a hydrogen-like estimate, so near that a negative U isn't shown.", "At a charge of +1, it has 1 O at 1.66 Å, where O had 3 Ga at 1.91 Å (of which 3 Ga are now 2.17 to 2.26 Å away), and lies 0.7 Å off the site, and one Ga atom has moved 0.8 Å away from the defect's site.", "At a charge of +3 it or the atoms near it can rearrange, but the best such structure that was found misses being stable by 0.47 eV where it comes nearest: it has 3 O at 1.55 to 1.57 Å, where O had 3 Ga at 1.91 Å (of which 3 Ga are now 2.34 to 2.97 Å away), and lies 1.8 Å off the site, and one Zn atom has moved 2.1 Å away from the defect's site.", "These energies put the crystal 22 meV per atom above its competing phases of other formulas, which is within the functional's error, so it is taken as level with them, which narrows the chemical potentials' range or fixes them.", "At a charge of +7 at least one starting structure didn't settle, or moved atoms too far out for this cell, and is left out. At a charge of +7 the correction for the cell's size is 8.2 eV. It takes the charge as a point, and hasn't been tested here at so high a charge, so what rests on that state is less sure than usual.", "These further numbers aren't settled. By r²SCAN's own states, at +7, +6, +5, +4, +3, +2, +1, 0 and −1, (+5/+1) lies 0.89 eV below the conduction-band bottom, and (+5/+4) lies 0.08 eV inside the conduction band.", "With the Fermi level at the valence-band top, the formation energy is 0.35 eV at a charge of +2. By these runs that charge is never stable.", "O₂ is taken as no richer than at 1000 K and 1 bar, and all else is at 0 K. With the Fermi level less than 1.42 eV above the valence-band top its energy is below zero, so it would form until it had pushed the Fermi level back.", "The size correction reaches 8.2 eV in the first supercell, so the energy at a charge of +7, +6, +5 and +3 is less sure. The level (+1/−1) lies inside r²SCAN's own conduction band, and would leave the gap if it moved with that edge to HSE06's. The level (+1/−1) lies so near the conduction-band bottom that the charge −1 may not be stable. HSE06 often makes so wide a gap too narrow, by a few tenths of an eV or, in the widest, by over 2 eV, so levels may lie further from one edge or both than is given, and one just inside the true gap may be missed. The edges' error also passes into the formation energies of charged states, and of those with a shallow or localised carrier.", "The chemical potentials rest on energies at 0 K in r²SCAN, by our DFT code, of the elements, the host and any competing phases, each relaxed within its symmetry and searched for lower magnetic states in small cells. Those phases were picked from lists of known and predicted crystals by earlier calculations and learned potentials' estimates, so one may have been missed. Unmeasured cells that seem to be only the host with a little of the guest weren't counted.", "The potentials depend on a compound of which our lists have no measured structure. If it isn't really so stable, the defect would usually cost less.", "Between the charges +7 and +5 this P's Bader charge changes by only 0.02 e, so the carriers that make that difference probably lie mostly on the host's atoms."], "on HSE06": ["Our DFT code then relaxed the perfect cell and twelve of the defect's structures in HSE06, on the same lattice. The perfect cell's atoms moved by up to 0.01 Å, which gained 0.02 eV, and the defect's structures were given the same moves beforehand. The valence-band top and the gap of 3.06 eV are HSE06's by our DFT code for the crystal's own cell, whose atoms were relaxed likewise, but on a k-mesh and with its symmetry kept. That widened the gap by 0.03 eV.", "At each structure's end our DFT code searched for a lower electronic state, with the net spin free. The atoms were held in that search, so it can miss a state that is lower only once they have moved. For the states that count it found none more than 0.03 eV lower.", "At a charge of +7 the defect was also relaxed from the structure and spin that it has in DD-RSH-CAM, which gave the state that counts, whose gain on relaxing is from there. Last, this hybrid relaxed the defect straight from each supplied structure. At +2 that gave the state that counts, whose gain on relaxing is from there. At +7 that gave no clearly lower state that is counted.", "With r²SCAN, VASP also relaxed the states that are stable or nearly so in a larger supercell, of 175 atoms whose images lie 12.8 Å apart, and corrected them likewise. That changed their energies by +0.11 eV at +7, −0.23 eV at +6, −0.42 eV at +5, −0.16 eV at +4, +0.17 eV at +3, −0.14 eV at +2, −0.02 eV at +1, −0.19 eV at 0 and −0.15 eV at −1. HSE06 wasn't run in that cell, and its energies at those charges are given the same changes. A still larger cell might move a level by up to as much again, either way. Any other charge takes the change of the nearest one that was repeated.", "As the Fermi level rises through the gap, the defect's charge seems to go from +7 to +5, then +1, then −1. (+7/+5) lies 1.33 eV above the valence-band top and 1.73 eV below the conduction-band bottom. It takes more than one electron at once (negative U), and there the charge +6 lies 0.79 eV higher. (+5/+1) isn't settled: at a charge of +4, no state was found that holds its electron, but with a calculated band mass of 0.23 free-electron masses that would be bound too tightly for a hydrogen-like model. Whatever that state's energy, the charges +5 and +3 cross 2.58 eV above the valence-band top and 0.47 eV below the conduction-band bottom. The charge of +1 may not be stable at all, since the state at a charge of +4 may lie lower. (+1/−1) lies 3.02 eV above the valence-band top and 0.04 eV below the conduction-band bottom. It takes more than one electron at once, but there the charge 0 lies 0.01 eV higher by a hydrogen-like estimate, so near that a negative U isn't shown.", "Counting from the valence-band top, the study from r²SCAN's energies, in HSE06's gap of 3.03 eV on r²SCAN's structure, has (+7/+5) at 1.22 eV; (+5/+1) unsettled at 2.14 eV; (+1/−1) at 2.96 eV.", "At a charge of −1, it has 3 Ga at 2.17 Å and 1 In at 2.48 Å, where O had 3 Ga at 1.91 Å, and lies 0.4 Å off the site. At a charge of +1, it has 1 O at 1.66 Å, where O had 3 Ga at 1.91 Å (of which 3 Ga are now 2.16 to 2.28 Å away), and lies 0.7 Å off the site, and one Ga atom has moved 0.8 Å away from the defect's site.", "At a charge of +3 it can rearrange, but the best such structure that was found misses being stable by 0.62 eV where it comes nearest: it has 3 O at 1.55 to 1.57 Å, where O had 3 Ga at 1.91 Å (of which 3 Ga are now 2.36 to 2.97 Å away), and lies 1.8 Å off the site, and one Zn atom has moved 2.1 Å away from the defect's site.", "The defect's own relaxation in HSE06 gained 0.06 eV at +7, 0.05 eV at +6, 0.04 eV at +5, 0.04 eV at +4, 0.05 eV at +3, 0.04 eV at +2, 0.04 eV at +1, 0.04 eV at 0 and 0.06 eV at −1.", "At a charge of +7 at least one starting structure didn't settle, or moved atoms too far out for this cell, and is left out. At a charge of +7 the correction for the cell's size is 6.7 eV. It takes the charge as a point, and hasn't been tested here at so high a charge, so what rests on that state is less sure than usual.", "These further numbers aren't settled. By HSE06's own states, at +7, +6, +5, +4, +3, +2, +1, 0 and −1, (+5/+1) lies 0.78 eV below the conduction-band bottom, and (+5/+4) lies 0.37 eV inside the conduction band.", "The level (+1/−1) lies so near the conduction-band bottom that the charge −1 may not be stable. HSE06 often makes so wide a gap too narrow, by a few tenths of an eV or, in the widest, by over 2 eV, so levels may lie further from one edge or both than is given, and one just inside the true gap may be missed."], "on DD-RSH-CAM": ["Our DFT code then relaxed the perfect cell and twelve of the defect's structures in DD-RSH-CAM, on the same lattice. The perfect cell's atoms moved by up to 0.02 Å, which gained 0.06 eV, and the defect's structures were given the same moves beforehand. The valence-band top and the gap of 4.49 eV are DD-RSH-CAM's by our DFT code for the crystal's own cell, whose atoms were relaxed likewise, but on a k-mesh and with its symmetry kept. That widened the gap by 0.06 eV. DD-RSH-CAM's share of exact exchange falls from 100% at short range to 24% at long range, which is the inverse of the crystal's electronic permittivity, and is half way between at 0.3 Å.", "At each structure's end our DFT code searched for a lower electronic state, with the net spin free. The atoms were held in that search, so it can miss a state that is lower only once they have moved. For the states that count it found none more than 0.03 eV lower.", "At a charge of +7 the defect was also relaxed from the structure and spin that it has in HSE06, which gave no clearly lower state that it holds tightly. Last, this hybrid relaxed the defect straight from each supplied structure. At +7 and +2 that gave no clearly lower state that is counted.", "With r²SCAN, VASP also relaxed the states that are stable or nearly so in a larger supercell, of 175 atoms whose images lie 12.8 Å apart, and corrected them likewise. That changed their energies by +0.11 eV at +7, −0.23 eV at +6, −0.42 eV at +5, −0.16 eV at +4, +0.17 eV at +3, −0.14 eV at +2, −0.02 eV at +1, −0.19 eV at 0 and −0.15 eV at −1. DD-RSH-CAM wasn't run in that cell, and its energies at those charges are given the same changes. A still larger cell might move a level by up to as much again, either way. Any other charge takes the change of the nearest one that was repeated. But the hybrid's state takes −0.09 eV at +2 instead, which is r²SCAN's change for another of its structures or spins.", "As the Fermi level rises through the gap, the defect's charge seems to go from +7 to +5, then +1, then −1. (+7/+5) lies 2.46 eV above the valence-band top and 2.03 eV below the conduction-band bottom. It takes more than one electron at once (negative U), and there the charge +6 lies 0.82 eV higher. (+5/+1) isn't settled: at a charge of +4, no state was found that holds its electron, but with a calculated band mass of 0.23 free-electron masses that would be bound too tightly for a hydrogen-like model. Whatever that state's energy, the charges +5 and +3 cross 3.87 eV above the valence-band top and 0.62 eV below the conduction-band bottom. The charge of +1 may not be stable at all, since the state at a charge of +4 may lie lower. (+1/−1) lies 4.09 eV above the valence-band top and 0.40 eV below the conduction-band bottom. It takes more than one electron at once (negative U), and there the charge 0 lies 0.37 eV higher by a hydrogen-like estimate.", "Counting from the valence-band top, the study from r²SCAN's energies, in HSE06's gap of 3.0 eV, has (+7/+5) at 1.22 eV; (+5/+1) unsettled at 2.14 eV; (+1/−1) at 2.96 eV. That puts (+7/+5) 1.81 eV and (+1/−1) 0.06 eV below HSE06's conduction-band bottom.", "At a charge of −1, it has 3 Ga at 2.18 Å and 1 In at 2.50 Å, where O had 3 Ga at 1.91 Å, and lies 0.4 Å off the site. At a charge of +1, it has 1 O at 1.64 Å, where O had 3 Ga at 1.91 Å (of which 3 Ga are now 2.16 to 2.28 Å away), and lies 0.7 Å off the site, and one Ga atom has moved 0.8 Å away from the defect's site.", "The defect's own relaxation in DD-RSH-CAM gained 1.11 eV at +7, 0.19 eV at +6, 0.14 eV at +5, 0.12 eV at +4, 0.16 eV at +3, 0.21 eV at +2, 0.09 eV at +1, 0.09 eV at 0 and 0.11 eV at −1.", "At a charge of +7 at least one starting structure didn't settle, or moved atoms too far out for this cell, and is left out. At a charge of +7 the correction for the cell's size is 6.8 eV. It takes the charge as a point, and hasn't been tested here at so high a charge, so what rests on that state is less sure than usual.", "These further numbers aren't settled. By DD-RSH-CAM's own states, at +7, +6, +5, +4, +3, +2, +1, 0 and −1, (+5/+1) lies 1.03 eV below the conduction-band bottom, and (+5/+4) lies 0.29 eV inside the conduction band.", "In our tests on oxides of Zn, Cd or main-group metals, DD-RSH-CAM's gap was usually wider than the measured one, in nine of them by 0.7 eV on average. So this gap may be too wide, and levels may lie nearer one edge or both than is given."]}, "run_times": ["HSE06 single point, with a search for lower states, in our DFT code (63 atoms): 171 s on 8 vCPUs (AMD EPYC).", "HSE06 relaxation, with a search for lower states, in our DFT code, 7 runs (63 atoms): 124 to 735 s each on 8 vCPUs (AMD EPYC, Intel Xeon).", "HSE06 band edges of the host in our DFT code (7 atoms): 11 s on 16 vCPUs (AMD EPYC).", "HSE06 relaxation of the host's own cell in our DFT code (7 atoms): 36 s on 8 vCPUs (AMD EPYC).", "HSE06 band edges of the host in our DFT code (7 atoms): 19 s on 8 vCPUs (AMD EPYC).", "HSE06 relaxation, with a search for lower states, in our DFT code, 5 runs (63 atoms): 17 to 30 s each on one H100.", "HSE06 relaxation, with a search for lower states, in our DFT code (63 atoms): 21 s on one H200.", "DD-RSH-CAM single point, with a search for lower states, in our DFT code (63 atoms): 296 s on 8 vCPUs (AMD EPYC).", "DD-RSH-CAM relaxation, with a search for lower states, in our DFT code, 8 runs (63 atoms): 214 to 1,739 s each on 8 vCPUs (AMD EPYC, Intel Xeon).", "DD-RSH-CAM band edges of the host in our DFT code (7 atoms): 19 s on 16 vCPUs (AMD EPYC).", "DD-RSH-CAM relaxation of the host's own cell in our DFT code (7 atoms): 60 s on 8 vCPUs (AMD EPYC).", "DD-RSH-CAM band edges of the host in our DFT code (7 atoms): 63 s on 8 vCPUs (Intel Xeon).", "DD-RSH-CAM relaxation, with a search for lower states, in our DFT code, 4 runs (63 atoms): 25 to 32 s each on one H200.", "DD-RSH-CAM relaxation, with a search for lower states, in our DFT code, 2 runs (63 atoms): 26 to 44 s each on one H100.", "HSE06 single point of a reference in our DFT code, 2 runs (2 to 4 atoms): 10 to 20 s each on 8 vCPUs (AMD EPYC).", "r²SCAN single point, with a search for lower states, in our DFT code, 5 runs (63 atoms): 30 to 72 s each on 8 vCPUs (AMD EPYC, Intel Xeon).", "r²SCAN single point of a reference in our DFT code, 2 runs (2 to 4 atoms): 3 to 9 s each on 8 vCPUs (AMD EPYC)."]}